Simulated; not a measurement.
{"formula": "La6AlTe2", "space_group": "P-62m", "property": "a calculation that gave no result", "of": {"calculation": "magnetocrystalline anisotropy", "settings": {"functional": "r2SCAN", "self-consistent": false}}, "method": {"name": "magnetocrystalline anisotropy, for the crystal as relaxed in r²SCAN+rVV10", "program": "dft"}, "notes": ["The remaining notes are on the crystal's structure and ground state.", "r²SCAN+rVV10 can give a metal moments that are too large, or that the real one lacks, and can choose the wrong order."], "caution": "The crystal's structure or ground state is in some doubt; see the notes after the results.", "structure": {"cell": {"a": 8.693, "c": 4.423}, "sites": [["La", "3f", 0.4215, 0, 0], ["La", "3g", 0.7498, 0, 0.5], ["Al", "1a", 0, 0, 0], ["Te", "2d", "1/3", "2/3", 0.5]], "relaxed_in": "r²SCAN+rVV10", "starting_structure": "a calculated one from the Alexandria database"}, "ground_state": {"method": "r²SCAN+rVV10", "program": "dft", "energy_above_hull_meV_per_atom": 35, "magnetic_order": "ferrimagnetic", "kind_of_order_is_decided_in_this_method": false}, "notes_on_the_results": {"notes": ["The anisotropy is not settled, since the spins' response to spin–orbit coupling could not be solved.", "The remaining notes are on the crystal's structure and ground state.", "The magnetic order is undecided, since the lowest states are too close to rank with confidence.", "In its magnetic order, a distortion strains the crystal by up to 0.3% and shifts atoms by up to 0.05 Å, which is averaged out in the structure that is given."]}, "run_times": {"this_calculation": ["r²SCAN single point with force-theorem magnetic anisotropy, stopped by an error (9 atoms, 150 k-points, spin-polarised): 1.9 min on 16 vCPUs (AMD EPYC)."]}}